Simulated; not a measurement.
{"formula": "La8Zn2Ga", "space_group": "C2/m", "property": "plasma frequency and Fermi velocity", "method": {"name": "r²SCAN", "program": "The DFT code and BoltzTraP2 26.3.1", "known_error": "In our tests on 28 metals, its plasma frequencies missed the measured ones by 13% in the median and were mostly too high, most of all in the magnets Fe and FeSn, at 1.7 and 2.6 times the measured."}, "notes": ["BoltzTraP2 interpolated the bands from 1214 irreducible k-points. The sums over the Fermi surface are at 300 K, without spin–orbit coupling. The plasma frequency is Drude's, unscreened. All electrons are taken to have one mean free path λ, which isn't calculated. Correlations that make electrons heavier are left out."], "values": {"plasma_frequency_eV": 2.28, "rms_fermi_velocity_1e5_m_per_s": 2.63, "resistivity_times_mean_free_path_1e-16_ohm_m2": 27.0, "lowest_plasma_frequency_eV": 1.98, "highest_plasma_frequency_eV": 2.5, "resistivity_times_mean_free_path_along_best_axis_1e-16_ohm_m2": 22.6, "resistivity_times_mean_free_path_along_worst_axis_1e-16_ohm_m2": 34.6}, "structure": {"cell": {"a": 16.772, "b": 5.409, "c": 8.935, "beta": 121.73}, "sites": [["La", "4i", 0.0978, 0, 0.437], ["La", "4i", 0.181, 0, 0.9706], ["La", "4i", 0.3604, 0, 0.8029], ["La", "4i", 0.4254, 0, 0.2818], ["Zn", "4i", 0.2761, 0, 0.3923], ["Ga", "2a", 0, 0, 0]], "relaxed_in": "r²SCAN", "starting_structure": "a calculated one from the Alexandria database"}, "ground_state": {"method": "r²SCAN", "program": "dft", "energy_above_hull_meV_per_atom": 45, "magnetic_order": "none"}, "notes_on_the_results": {"notes": ["The plasma frequency is 2.50 eV at 21° from the normal to the ab plane, 2.34 along b and 1.98 at 2° from [10−1], with a root mean square of 2.28. On their own k-mesh, these sums have 0.90 states per eV and atom at the Fermi level.", "The resistivity times λ is 22.6 × 10⁻¹⁶ Ω m² at 20° from the normal to the ab plane, 26.3 along b and 34.6 along [10−1], with a harmonic mean of 27.0."]}, "run_times": {"this_property": ["r²SCAN single point with band energies, 7 runs (11 atoms, 135 k-points): from 14 s (bands at 65 k-points) to 81 s (bands at 1,214 k-points) on 16 vCPUs (AMD EPYC), summing to 4.9 min.", "BoltzTraP2, band interpolation and Boltzmann transport, 4 runs (11 atoms, 8 bands): from 3 s (65 irreducible k-points) to 7 s (1,214 irreducible k-points) on 4 vCPUs (Intel Xeon), summing to 16 s.", "Together these used 80 vCPU-minutes."]}}